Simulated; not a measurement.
{"formula": "GdMgIn", "space_group": "P-62m", "property": "relaxed structure and formation energy", "method": {"name": "r²SCAN", "program": "dft", "known_error": "On alloys and other crystals with few anions or none in our tests, it missed measured formation enthalpies by 0.05 eV per atom and volumes by 1.5% on average. Its competing phases and elements may have used one too. Put on one zero, their energies agreed within 0.13 meV per atom in nine of ten, but about one magnetic run in fifty ended in another state."}, "notes": ["A learned potential took the relaxation's first steps, and DFT finished it. No distortion of lower symmetry was looked for, except any that an order of spins or orbitals brings, so the crystal may be unstable against one.", "The hull is built from a list of measured and predicted phases of these elements, in the same method. Most of those were relaxed by a learned potential and then loosely by DFT, which in a few left the potential's cell as it was.", "The states at the Fermi level are averaged over about 0.1 eV.", "A label such as In1 counts that element's sites, in the structure's order.", "r²SCAN can choose the wrong magnetic order in a metal."], "caution": "Some of these results are doubtful; see the notes after them.", "structure": {"cell": {"a": 7.581, "c": 4.692}, "sites": [["Gd", "3f", 0.4322, 0, 0], ["Mg", "3g", 0.7586, 0, 0.5], ["In", "1a", 0, 0, 0], ["In", "2d", "1/3", "2/3", 0.5]], "relaxed_in": "r²SCAN", "before_relaxation": {"source": "a calculated one from the Materials Project", "space_group": "P-62m", "cell": {"a": 7.559, "c": 4.703}, "sites": [["Gd", "3f", 0.4346, 0, 0], ["Mg", "3g", 0.7587, 0, 0.5], ["In", "1a", 0, 0, 0], ["In", "2d", "1/3", "2/3", 0.5]]}}, "values": {"formation_energy_eV_per_atom": -0.486, "energy_above_hull_meV_per_atom": 0, "cohesive_energy_eV_per_atom": 3.2, "band_gap_eV": 0.0, "states_at_fermi_level_per_eV_per_atom": 0.15, "unenhanced_sommerfeld_coefficient_mJ_per_K2_per_mol_of_atoms": 0.34, "density_g_per_cm3": 6.32, "volume_Å3_per_atom": 25.95, "magnetic_order": "antiferromagnetic", "kind_of_order_is_decided_in_this_method": true, "net_moment_μB_per_formula_unit": 0.0, "dimensions_of_bonding": 3, "is_polar": false, "nearest_neighbours_Å": {"Mg–In": 2.94, "Gd–In": 3.25}, "neighbours": {"Gd": "5 In (4 at 3.25 and 1 at 3.28 Å), 6 Mg (2 at 3.41 and 4 at 3.69 Å) and 4 Gd at 3.89 Å", "Mg": "4 In (2 at 2.94 and 2 at 2.98 Å), 2 Mg at 3.17 Å and 6 Gd (2 at 3.41 and 4 at 3.69 Å)", "In1": "6 Mg at 2.98 Å and 3 Gd at 3.28 Å", "In2": "3 Mg at 2.94 Å and 6 Gd at 3.25 Å"}, "lowest_mixture_of_other_formulas": [{"formula": "GdMg2In", "space_group": "P4/mmm", "share_of_atoms": 0.667, "formation_energy_eV_per_atom": -0.339, "structure_is_from": "Alexandria"}, {"formula": "GdIn", "space_group": "P4/mmm", "share_of_atoms": 0.333, "formation_energy_eV_per_atom": -0.611, "structure_is_from": "the Materials Project"}], "energy_above_that_mixture_meV_per_atom": -56}, "measured": ["The measured Weiss temperature is −130.5 K, from a Curie–Weiss fit (Canepa et al., 2000)."], "notes_on_the_results": {"notes": ["The formation energy is relative to ferromagnetic hcp Gd, hcp Mg and tetragonal In.", "Another structure of this formula, one built by analogy with a form of GdZnIn, in space group P6_3/mmc, lies 20 meV per atom above the crystal.", "The relaxed crystal is itself among the listed phases, one from the Materials Project, and the Materials Project or the COD lists a sample in its space group.", "In its magnetic order, a distortion strains the crystal by up to 0.2% and shifts atoms by up to 0.01 Å, which is averaged out in the structure that is given.", "It has no gap, as the valence and conduction bands overlap, by at least 0.29 eV."]}, "run_times": {"relaxation_and_ground_state": ["r²SCAN single point, 5 runs (9 atoms, spin-polarised): from 16 s (45 k-points) to 35 s (324 k-points, light settings) on 4 vCPUs (AMD EPYC), summing to 2.4 min.", "r²SCAN single point, 11 runs (spin-polarised): from 12 s (9 atoms, 243 k-points, light settings) to 57 s (18 atoms, 264 k-points) on 16 vCPUs (AMD EPYC), summing to 4.9 min.", "r²SCAN relaxation, 3 runs (spin-polarised, 4 steps): from 19 s (9 atoms, 200 k-points) to 1.7 min (18 atoms, 264 k-points) on 16 vCPUs (AMD EPYC), summing to 2.9 min.", "r²SCAN single point with band energies, 3 runs (18 atoms, 264 k-points, spin-polarised): from 67 s (bands at 20 k-points) to 1.9 min (bands at 117 k-points) on 16 vCPUs (AMD EPYC), summing to 4.2 min.", "Together these used 3.4 vCPU-hours."]}}